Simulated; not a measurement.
{"formula": "V2FeCo", "space_group": "P4/mmm", "property": "optical response and colour of a metal", "method": {"name": "r²SCAN", "program": "dft", "known_error": "In our tests on 21 metals, its reflectance near 633 nm missed the measured one by 4 percentage points in the median, but by 19 to 28 in copper, TiN and AuAl₂, and in an earlier test by 38 in VN."}, "notes": ["The spectrum is that of independent particles, without local fields or spin–orbit coupling. The free electrons' damping isn't calculated, but taken as 0.1 eV. The transitions between bands are smeared by 0.1 eV, and their lifetimes, which would smooth peaks and dips, are left out.", "A reflectance is a flat surface's at normal incidence, and the colour is that of its mirror reflection in daylight. They and ε are means over polarisations. The film is free-standing and has that mean ε, and the sunlight is AM1.5G. The sphere is far smaller than the wavelength, and a value for a range is a mean over photon energy. The dip is the lowest clear local minimum from 390 to 750 nm, and its place is only rough.", "These are the figures of the magnetic order that is given, and can change much with that order. The plasma energy and colour can be far off if the moments are false.", "The lowest plasmon is taken as the first energy at which ε₁ rises through zero with an ε₂ under 2, or under 5 if that zero is sharp. The strongest peak of energy loss can lie far higher. Over 8 eV ε₁ often grazes zero, so the plasmon can be many eV wide, and another zero could have counted. Its energy hasn't been tested against measurement.", "The remaining notes are on the crystal's structure and ground state.", "r²SCAN puts the magnetic metals Cr, Fe and Co too low in energy beside many of their compounds, so one that has been made can seem unstable, most of all where that element is among its competing phases.", "r²SCAN can give a metal moments that are too large, or that the real one lacks, and can choose the wrong order."], "values": {"unscreened_plasma_energy_of_free_electrons_eV": 4.14, "polarisation_of_plasmon_and_onset": "none, as they are those of the mean ε", "lowest_plasmon_eV": 16.32, "interband_onset_eV": null, "reflectance_percent": {"450 nm": 59, "550 nm": 55, "633 nm": 54, "650 nm": 54}, "permittivity_at_633_nm": {"ε1": 8.2, "ε2": 26}, "dip_in_reflectance": {"wavelength_nm": 600, "reflectance_percent": 53}, "interband_ε2": {"0.5 eV": 68, "0.75 eV": 39, "1 eV": 33, "1.25 eV": 37, "1.5 eV": 31, "2 eV": 25, "3 eV": 27, "5 eV": 9.6}, "colour_CIELAB": {"L*": 79, "a*": -1, "b*": -3, "C*": 3}, "sunlight_absorbed_by_an_opaque_piece_percent": 41, "daylight_through_a_10_nm_film_percent": 15, "width_of_hyperbolic_range_eV": 0.0, "absorption_of_a_small_sphere_in_water_um2_per_um3": {"400 to 700 nm": 8.5, "700 to 1350 nm": 4.2}, "mean_interband_ε2_from_800_to_2500_nm": 39}, "structure": {"cell": {"a": 4.069, "c": 2.931}, "sites": [["V", "2e", 0, 0.5, 0.5], ["Fe", "1a", 0, 0, 0], ["Co", "1c", 0.5, 0.5, 0]], "relaxed_in": "r²SCAN", "starting_structure": "a calculated one from the Alexandria database"}, "ground_state": {"method": "r²SCAN", "program": "dft", "energy_above_hull_meV_per_atom": 94, "magnetic_order": "ferrimagnetic"}, "notes_on_the_results": {"notes": ["The free electrons' plasma energy is 4.14 eV (4.1 across c and 4.2 along c). The mean ε₁ first rises through zero at 0.89 eV, but with an ε₂ of 34 that is too damped to count as a plasmon. The lowest zero that is sharp, or has little loss, is the plasmon at 16.32 eV.", "Up to 8 eV, the mean ε₂ of the transitions between bands has a local peak of 5.0 at 7.2 eV. It is already over 1 at 0.3 eV, the lowest energy that is looked at, so no onset is given. A clear window, in which it stays under 1 just above the plasmon, is looked for only where the plasmon lies under 5 eV.", "At 633 nm, depending on the polarisation, it reflects 55% across c and 52% along c, a contrast of 3 points.", "The absorption of a small sphere of it in water has no strong, clear peak between 0.5 and 5 eV, but rises to 43 μm² per μm³ by 5 eV. The sphere's plasmon needs ε₁ near −3.5 and a small ε₂.", "From 0.84 eV to 1.08 eV, ε₁ is negative for one polarisation and positive for another, and that is the widest of several such stretches. But to count as hyperbolic it has to be larger in size than ε₂ in both, and no such range is 0.05 eV wide. Within that stretch it comes nearest at 0.91 eV, where ε is 7.3 + 33i across c and −8.2 + 34i along c.", "The remaining notes are on the crystal's structure and ground state.", "The crystal's relaxation began in space group I4/mmm with 8 atoms in the primitive cell, and ended within 0.03 Å of the higher symmetry of space group P4/mmm."]}, "run_times": {"this_property": ["r²SCAN single point with independent-particle optics (4 atoms, 4,096 k-points, 71 bands, k·p interpolation between the k-points, spin-polarised): 5.4 min on 4 vCPUs (Intel Xeon)."]}}